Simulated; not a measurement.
{"formula": "La2CoSnO6", "space_group": "P2_1/c", "property": "Bader charges", "method": {"name": "r²SCAN+U (U = 2.3 eV on Co), with Bader's analysis of the density", "program": "our DFT code", "known_error": "In our tests on over 100 crystals, our DFT code's and VASP's mean charges of an element differed by 0.01 e in the median, and by about 0.3 e at most, in perchlorates, where our DFT code's match a calculation with all the electrons."}, "notes": ["A Bader charge is not an oxidation state: in a salt it's usually smaller, and in an alloy it also counts how the atoms share the space.", "Our own script averages the atoms' charges, and gives any maximum of the density on a bond between two like atoms of a non-metal or metalloid to those atoms.", "The values leave out spin–orbit coupling.", "The remaining notes are on the crystal's structure and ground state.", "In our tests on oxides, the gap in r²SCAN with a U missed measured ones by 0.5 eV on average, and was about as often too wide as too narrow.", "r²SCAN+U can choose the wrong magnetic order, or give one to a crystal that really has none."], "values": {"mean_charges_e": {"La": 2.16, "Co": 1.4, "Sn": 2.51, "O": -1.37}, "mean_basin_volumes_Å3": {"La": 17.9, "Co": 9.1, "Sn": 9.6, "O": 12.8}}, "structure": {"cell": {"a": 5.645, "b": 5.79, "c": 9.808, "beta": 124.94}, "sites": [["La", "4e", 0.2368, 0.0489, 0.7496], ["Co", "2a", 0, 0, 0], ["Sn", "2d", 0.5, 0, 0.5], ["O", "4e", 0.158, 0.2013, 0.4506], ["O", "4e", 0.2486, 0.7087, 0.4475], ["O", "4e", 0.3493, 0.0305, 0.2532]], "relaxed_in": "r²SCAN+U (U = 2.3 eV on Co)", "starting_structure": "a calculated one from the Alexandria database"}, "ground_state": {"method": "r²SCAN+U", "program": "our DFT code", "energy_above_hull_meV_per_atom": 0, "magnetic_order": "antiferromagnetic"}, "run_times": {"this_property": ["Our DFT code, r²SCAN+U single point with Bader charges (40 atoms, 96 k-points, spin-polarised): 3.2 min on 16 vCPUs (Intel Xeon)."]}}